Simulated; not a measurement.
{"formula": "Cs2BiPuO6", "space_group": "Fm-3m", "property": "magnetic ground state among collinear orders", "method": {"name": "r²SCAN", "program": "dft", "known_error": "On compounds of Ce, Yb and the actinides in our tests, it told rightly whether a magnet has a net moment or is an antiferromagnet in 29 of 41, and gave moments to 30 of 43 that have no magnetic order."}, "notes": ["The moments are spins alone, and a site's is that within a sphere whose radius is about 0.4 of its atom's shortest bond.", "The values with spin–orbit coupling rest on a further run, with no atom moved and the spins started along c. All the others leave it out. A small change in an actinide's spin doesn't show that the coupling matters little.", "A partly filled 5f shell has several states in r²SCAN, and a calculation can end in one that is up to 0.1 eV per atom above the lowest, with another gap and another ranking of the magnetic orders.", "The moments on plutonium are the spins alone, without the orbital moment, which opposes the spin and is usually as large or larger. The real moments on plutonium, and their order, may be quite different, or they may vanish.", "r²SCAN puts the filled 5f levels of plutonium too high and the empty ones too low, so the real gap may be much wider than r²SCAN's, as it was by 1.5 to 2 eV in our tests of three dioxides.", "With spin–orbit coupling a gap in r²SCAN is usually too narrow, so it needn't be nearer the real one than the gap without."], "caution": "Some of these results are doubtful; see the notes after them.", "structure": {"cell": {"a": 8.829}, "sites": [["Cs", "8c", 0.25, 0.25, 0.25], ["Bi", "4a", 0, 0, 0], ["Pu", "4b", 0.5, 0.5, 0.5], ["O", "24e", 0.2707, 0, 0]], "relaxed_in": "r²SCAN", "starting_structure": "a calculated one from the Alexandria database"}, "values": {"magnetic_order": "antiferromagnetic", "kind_of_order_is_decided_in_this_method": true, "net_moment_μB_per_formula_unit": 0.0, "site_moments_μB": {"Pu": [1.28, -1.28], "O": [0.06, -0.06]}, "with_spin_orbit": {"sizes_of_spin_moments_μB": {"Pu": 1.18}}, "without_it_on_the_same_k_points": {"sizes_of_spin_moments_μB": {"Pu": 1.28}}, "list_of_orders": [{"order": "the ground state's order (spins opposed in half of the Pu–Pu pairs at 6.24 Å)", "energy_meV_per_magnetic_atom": -17.2}, {"order": "spins opposed in 2/3 of the Pu–Pu pairs at 6.24 Å", "energy_meV_per_magnetic_atom": -4.1}, {"order": "parallel spins", "energy_meV_per_magnetic_atom": 0}, {"order": "no moments", "energy_meV_per_magnetic_atom": 715}]}, "ground_state": {"method": "r²SCAN", "program": "dft", "energy_above_hull_meV_per_atom": 35}, "notes_on_the_results": {"notes": ["By their coarse meshes of k-points, the list's energies can be several meV off.", "Spins are opposed in half of the Pu–Pu pairs at 6.24 Å and in all at 8.83 Å. The spins form alternating (111) layers, 5.1 Å apart. With its spins parallel, the net moment is 1.00 μB per formula unit, which counts the spin outside the spheres too.", "This is the lowest state found from four collinear starts. The list's distances and energies, per Pu, are from rougher runs with fewer k-points, on the structure relaxed from parallel spins. With the full k-points, and relaxed only where that promised a gain, this state lies 17.1 meV per Pu below parallel spins. Relaxing this order promised next to no gain, so its structure is the one to which the parallel start relaxed. In the list, the state at +715 is a metal."]}}